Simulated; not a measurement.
{"reaction": "In(dmap) → In + dmap", "what": "Loss of dmap from (1-dimethylamino-2-propoxo)indium as a radical, in the gas", "ligands": {"dmap": "1-dimethylamino-2-propoxo"}, "about": "Each species is calculated as one uncharged molecule in vacuum, in its lowest form found, whatever its form in a real solid, liquid or vapour. Molecules are chosen to fill series, and some have never been made.", "series": ["Loss of dmap from M(dmap) as a radical, in the gas", "Loss of X from InX as a radical, in the gas"], "method": {"program": "The DFT code, in Gaussian basis sets, with all electrons and scalar relativity (X2C).", "structures": "Shapes, conformers and spins were searched with the learned potential OrbMol-v2. The lowest few of each spin were then relaxed in PBE0-D3(BJ), which also gave the harmonic vibrations. That used x2c-TZVPPall on C and H, and the energies' basis on other atoms.", "energies": "Single points on those structures, each with a search for lower electronic states, in x2c-TZVPPall (quadruple zeta from K on) with added diffuse functions, and with no counterpoise correction. Open shells are unrestricted, and so is a singlet where that lowers it. Each species has the spin that is lowest in ωB97M-V, which is the main method. ωB97M(2) is a double hybrid.", "CCSD(T)": "On restricted Hartree–Fock orbitals, in x2c-TZVPPall, plus MP2's change on going to x2c-QZVPPall with added diffuse functions. Hf to Hg instead have cc-pwCVTZ-PP and cc-pwCVQZ-PP, with core potentials. The valence is correlated, with any shells just under it, and the rest is frozen. It isn't extrapolated to a complete basis.", "thermal_terms": "An ideal gas at 1 bar, of rigid rotors with PBE0-D3(BJ)'s unscaled harmonic vibrations. The entropy of modes under about 100 cm⁻¹ is damped by Grimme's formula. Only one conformer counts, so entropies and free energies of floppy molecules are rough. All the methods share these terms, and the spin–orbit shift.", "charges_and_bond_orders": "Intrinsic charges and spin populations come from the DFT code's own form of intrinsic atomic orbitals, and bond orders are Wiberg–Mayer indices in similar orbitals.", "spin_orbit_coupling": "Only degenerate radicals' first-order lowering is counted, from their PBE0 orbitals, or for a free atom from the DFT code's built-in PBE atom."}, "check_against_measurements": "This reaction counts as unchecked, as the check had too few cases like it. On 36 measured main-group bond enthalpies (nearly all to H, halogens or alkyls, and none of them to Ga or In), ωB97M-V is off by a mean of 10 kJ/mol (3.1%), and passes the marks that were set beforehand.", "check_of_the_search": "Of 139 random reactions that were searched again, with 2.5 times the effort and other random starts, 0 of 263 species and 2 of 32 saddles came out over 4 kJ/mol lower. The largest fall in a barrier was 41 kJ/mol (13%). The reaction enthalpies moved by a mean of 0.1 kJ/mol (0.04%). That leaves out 1 whose repeat hadn't ended.", "doubts": ["In has a degenerate ground state, whose spin–orbit lowering (about 19 kJ/mol to first order) is treated only roughly, and may be missed in part or wholly. Every method shares that error."], "products_less_reactants": {"enthalpy_at_298_K_kJ_per_mol": {"ωB97M-V": 369.9, "PBE0-D3(BJ)": 348.1, "r²SCAN-D4": 342.1, "ωB97M(2)": 381.2, "CCSD(T)": 385.0}, "agreement": "The 5 values agree on its sign. They span 43 kJ/mol, or 12% of ωB97M-V's.", "its_parts_kJ_per_mol": {"ωB97M-V electronic energy": 394.4, "spin–orbit shift": -18.9, "PBE0-D3(BJ) zero-point energy": -8.2, "heating to 298 K": 2.5}, "PBE0-D3(BJ)_entropy_at_298_K_J_per_mol_K": 136, "ωB97M-V_Gibbs_energy_at_1_bar_kJ_per_mol": {"298 K": 329, "500 K": 301, "700 K": 272}, "D3(BJ)_dispersion's_part_of_PBE0's_value_kJ_per_mol": 13.3}, "the_broken_bond_in_PBE0-D3(BJ)": {"ligand": "dmap", "binds": "by 2 of its 2 possible donor atoms", "distances_Å": {"In–O": 2.074, "In–N": 2.583}, "sum_of_those_bonds'_orders": 0.99, "ligand's_intrinsic_charge_e": -0.41, "ligand's_Bader_charge_e": -0.67, "electronic_energy_to_part_the_unrelaxed_fragments_kJ_per_mol": 405, "their_relaxation_afterwards_kJ_per_mol": {"the rest": 0, "the ligand": -33}}, "ceilings_on_the_rate": {"method": "A rough ceiling, as no path was searched: the equilibrium constant, times the rate at which the two products would rejoin if every collision of hard spheres 5 Å across did so, and at most kT/h. A barrier to rejoining, a change of spin or the need to line up makes the real rate lower, perhaps by powers of ten. It's the forward rate alone, in the high-pressure limit, so a small molecule at a reactor's pressure can be far slower, and a surface far faster. The rates aren't checked against measurements, and an error of 10 kJ/mol changes one 8-fold at 300 °C. The methods share their entropies, whose error can be tenfold too, and isn't in the spread.", "200 °C": {"log10_of_the_rate_per_s": {"ωB97M-V": -23.9, "PBE0-D3(BJ)": -21.5, "r²SCAN-D4": -20.9, "ωB97M(2)": -25.2, "CCSD(T)": -25.6}, "spread_across_methods_in_powers_of_ten": 4.7, "in_ωB97M-V": {"set_by": "the products' parting", "ΔH_kJ_per_mol": 370, "log10_of_the_prefactor_of_exp(−ΔH/RT)_per_s": 17.0}}, "300 °C": {"log10_of_the_rate_per_s": {"ωB97M-V": -16.8, "PBE0-D3(BJ)": -14.8, "r²SCAN-D4": -14.3, "ωB97M(2)": -17.8, "CCSD(T)": -18.2}, "spread_across_methods_in_powers_of_ten": 3.9, "in_ωB97M-V": {"set_by": "the products' parting", "ΔH_kJ_per_mol": 370, "log10_of_the_prefactor_of_exp(−ΔH/RT)_per_s": 17.0}}, "400 °C": {"log10_of_the_rate_per_s": {"ωB97M-V": -11.8, "PBE0-D3(BJ)": -10.1, "r²SCAN-D4": -9.6, "ωB97M(2)": -12.7, "CCSD(T)": -13.0}, "spread_across_methods_in_powers_of_ten": 3.3, "in_ωB97M-V": {"set_by": "the products' parting", "ΔH_kJ_per_mol": 371, "log10_of_the_prefactor_of_exp(−ΔH/RT)_per_s": 17.0}}}, "species": [{"species": "In(dmap)", "name": "(1-dimethylamino-2-propoxo)indium", "formula": "C5H12InNO", "spin": "singlet", "spins_tried": ["singlet", "triplet"], "starts_relaxed": {"by the learned potential": 30, "by DFT, until clearly higher": 2}, "in_PBE0-D3(BJ)": {"bonds_to_the_centre": [{"ligand": "dmap", "count": 1, "binds": "by 2 of its 2 possible donor atoms", "distances_Å": {"In–O": 2.074, "In–N": 2.583}, "sum_of_those_bonds'_orders": 0.99, "ligand's_intrinsic_charge_e": -0.41}], "angles_degrees": {"N–In–O": [73]}, "centre's_charge_e": {"intrinsic": 0.41, "Bader": 0.67}, "dipole_moment_D": 3.76, "highest_filled_level_eV": -5.85, "orbital_gap_eV": 4.89, "zero_point_energy_kJ_per_mol": 449.7, "entropy_at_298_K_J_per_mol_K": 422, "strongest_harmonic_infrared_bands_[cm⁻¹,km/mol]": [[968, 54], [1122, 50], [1176, 102], [2910, 68], [2991, 154]], "atoms_Å": "In 0.000 0.000 0.000; O -1.099 -0.374 -1.718; C -1.083 -1.577 -2.399; C -1.223 -1.356 -3.897; C 0.204 -2.353 -2.120; N 0.509 -2.435 -0.695; C -0.441 -3.271 0.020; C 1.867 -2.888 -0.463; H -1.935 -2.207 -2.085; H -2.150 -0.819 -4.100; H -0.393 -0.747 -4.264; H -1.240 -2.300 -4.449; H 1.031 -1.819 -2.599; H 0.155 -3.361 -2.563; H -1.451 -2.877 -0.097; H -0.428 -4.306 -0.349; H -0.193 -3.280 1.082; H 2.030 -3.909 -0.838; H 2.085 -2.876 0.606; H 2.570 -2.222 -0.966"}}, {"species": "In", "name": "indium atom", "formula": "In", "spin": "doublet", "⟨S²⟩_in_ωB97M-V": 0.753, "spins_tried": ["doublet", "quartet"], "in_PBE0-D3(BJ)": {"centre's_intrinsic_spin_population": 1.0, "dipole_moment_D": 0.0, "highest_filled_level_eV": -3.6, "orbital_gap_eV": 1.68, "zero_point_energy_kJ_per_mol": 0.0, "entropy_at_298_K_J_per_mol_K": 174, "atoms_Å": "In 0.000 0.000 0.000"}}, {"species": "dmap", "name": "1-dimethylamino-2-propoxyl radical", "formula": "C5H12NO", "smiles": "C[C@H]([O])CN(C)C", "spin": "doublet", "⟨S²⟩_in_ωB97M-V": 0.758}], "run_times": ["search over shapes, conformers and spins, with the learned potential OrbMol-v2, 2 runs (19 to 20 atoms): 47 to 88 s each on 4 vCPUs (AMD EPYC).", "PBE0-D3(BJ) relaxations and vibrations, in the DFT code, 2 runs (19 to 20 atoms): 68 to 280 s each on 8 vCPUs (AMD EPYC).", "single points in four functionals, with PBE0's charges and bond orders, in the DFT code, 2 runs (19 to 20 atoms): 81 to 184 s each on 8 vCPUs (AMD EPYC).", "PBE0-D3(BJ) relaxations and vibrations, in the DFT code (1 atoms): 20 s on 4 vCPUs (AMD EPYC).", "single points in four functionals, with PBE0's charges and bond orders, in the DFT code (1 atoms): 30 s on 4 vCPUs (AMD EPYC).", "PBE0 single points without and with spin–orbit coupling, in the DFT code (20 atoms): 14 s on 8 vCPUs (AMD EPYC).", "CCSD(T) in a triple-zeta basis, and MP2 in a quadruple-zeta one, in the DFT code, 2 runs (19 to 20 atoms): 353 to 592 s each on 32 vCPUs (AMD EPYC).", "PBE0 single points without and with spin–orbit coupling, in the DFT code, 2 runs (1 to 19 atoms): 10 to 89 s each on 4 vCPUs (AMD EPYC).", "CCSD(T) in a triple-zeta basis, and MP2 in a quadruple-zeta one, in the DFT code (1 atoms): 14 s on 4 vCPUs (AMD EPYC).", "CCSD(T) in a triple-zeta basis, and MP2 in a quadruple-zeta one, in the DFT code, in which at least one calculation stopped for want of memory (19 atoms): 91 s on 16 vCPUs (AMD EPYC).", "PBE0-D3(BJ) single points of the two unrelaxed fragments, in the DFT code (19 atoms): 18 s on 4 vCPUs (AMD EPYC)."]}